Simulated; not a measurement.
{"material": "amorphous SiO₂/largely crystalline HfO₂ with an oxide layer of 75% Sr and 25% Ho", "family": "dipole layers between amorphous silica and largely crystalline hafnia", "design": {"dopant": "Sr", "codopant": "Ho", "share": 25}, "added_cations_1e14_per_cm2": {"Ho": 1.81, "Sr": 5.44}, "method": "Learned potentials made this structure. NEP89 quenched the two films, and PET-MAD relaxed them, and then, with every mass set to 25 u, melted the middle of the stack at 5000 K, held it at 3200 K for 4.5 ps, cooled it to 1400 K in 9 ps and then to 100 K, and relaxed it. r²SCAN in our DFT code at 500 eV (PAW, Γ point, dipole correction) then relaxed it for up to 12 steps, towards 0.12 eV/Å. Atoms tagged 0 stayed where the potentials put them, and those tagged 2 moved as one body. The undoped stacks' and crystalline oxides' values were calculated beforehand in our DFT code, with the same PAW files. A threshold shift is the vacuum step of a blank, which is the same stack with a layer of HfO₂, less this stack's. The learned potential is poor for open 4f shells, so it melted Y in place of Ho, and only the DFT relaxation tells the two apart. There Ho is trivalent, with its 4f electrons held in the core, so their levels are left out of the gap.", "check_against_measurements": "This method missed its check: for six elements, differences between mean shifts were 0.32 V off, where 0.25 was allowed and predicting no change gives 0.44. That supports a large change's direction, and not its size. The other quantities are unchecked. No measured shift was compared for Ho. Measured with Sr alone, in other stacks: the most negative of five caps of unknown dose (Kirsch et al., Applied Physics Letters, 2008), whose shifts were 0.25 to 0.6 V in size (Sivasubramani et al., VLSI Symposium 2007).", "limits": "There is no silicon channel, gate metal or fixed charge, and the layer was put at the interface by hand. The potentials have no explicit long-range electrostatics. PET-MAD's energies favour large dipoles more than r²SCAN's do, so it probably exaggerates differences between layers. The slab's free faces can set its gap. The melt's height is fixed by an assumed volume for each oxide, which the added thickness mostly repeats.", "note": "This is one small glass. Its step scatters from glass to glass by 0.6 to 1.2 V, depending on the layer, so only the mean of many is a prediction. A state's shares are as our DFT code divides it among the atoms, and another division would give other shares.", "caution": "Some of these results are doubtful; see the notes after them.", "zero_of_the_shifts": "The blank only adds HfO₂ to HfO₂, which should shift nothing, yet its vacuum step lies 0.26 ± 0.05 V from that of the stack with no layer, for an unknown cause. So the zero of these shifts is unsure by about that much, and those from the blank were mostly more negative than the measured ones.", "threshold_shift_of_all_cells_V": {"mean": -0.954, "standard_error": 0.081, "cells": 128, "mean_from_the_stack_with_no_layer": -0.689}, "r2SCAN": {"vacuum_step_hafnia_less_silica_eV": -1.63, "slab_gap_eV": 3.31, "highest_filled_state_shares": {"O": 0.95, "Si": 0.04, "Hf": 0.0, "Sr": 0.01, "Ho": 0.0}, "lowest_empty_state_shares": {"O": 0.54, "Si": 0.01, "Hf": 0.21, "Sr": 0.12, "Ho": 0.13}, "threshold_shift_V": -0.2, "largest_force_left_eV_per_angstrom": 0.085, "dopants": {"Ho": {"effective_coordination_number": 4.66, "oxygen_bond_angstrom": 2.179, "share_of_its_oxygens_on_Si": 0.33, "share_of_its_oxygens_on_Hf": 0.78}, "Sr": {"effective_coordination_number": 5.38, "oxygen_bond_angstrom": 2.531, "share_of_its_oxygens_on_Si": 0.55, "share_of_its_oxygens_on_Hf": 0.66}}, "Si_O_Si_bridges": 41, "oxygens_on_one_Si": 14, "O_O_bonds": 0}, "structure_from_the_learned_potentials": {"cell_angstrom": [10.5, 10.5, 29.0], "elements": "O O Si O O Si O O O O Si Si O Si O O Si Si Si O Si O O O Si Si O O O O Si Si O O O O Si O O O O O Si O Si Si O Si O O O O Si O O O O O O O O Si O Si Si Si O O Si O O O O O Hf O O O O O O Hf Hf Hf Hf O Hf Hf O O O O O O O Hf O Hf O O O O O O Hf O Hf Hf O O Hf O Hf O O O O O Hf Hf Hf O O Hf O O O Hf O O O Hf Hf O O Hf O O O O Hf Hf O O O O O O Sr Sr O Sr O Ho Sr O O Sr Ho O Sr", "tags": "10011100110111100111001010010100011010000001010000110001011001111111010121122121211112211111222221211221122211222122111111112222111221221211222211111111111111111", "positions_angstrom": [[8.959, 7.857, 11.83], [4.109, 6.675, 7.394], [1.584, 4.051, 7.918], [0.383, 3.625, 11.619], [6.688, 6.263, 11.155], [2.598, 5.69, 10.439], [2.352, 7.379, 5.641], [8.678, 5.124, 7.535], [2.219, 5.432, 12.017], [8.911, 3.343, 9.639], [1.629, 8.667, 6.362], [8.132, 6.453, 11.9], [7.566, 8.498, 14.911], [1.776, 8.676, 9.569], [9.119, 10.377, 11.869], [1.655, 8.47, 7.988], [7.398, 9.168, 8.451], [6.268, 8.885, 13.979], [1.123, 4.527, 12.832], [9.14, 5.461, 11.109], [3.836, 0.393, 6.219], [2.869, 3.189, 7.45], [0.918, 6.992, 16.648], [0.127, 3.354, 7.753], [2.498, 7.134, 16.244], [7.943, 5.652, 6.171], [7.91, 9.407, 5.351], [0.339, 9.096, 10.217], [6.96, 10.434, 7.53], [2.982, 9.719, 9.897], [5.672, 6.67, 7.814], [6.789, 10.482, 5.91], [5.194, 10.15, 5.669], [2.047, 1.622, 9.655], [6.816, 1.292, 11.468], [5.534, 3.272, 6.576], [10.099, 9.048, 11.676], [0.074, 8.82, 5.874], [6.182, 8.06, 8.51], [6.534, 6.389, 6.483], [7.602, 4.289, 5.298], [2.514, 9.981, 5.968], [3.943, 3.288, 6.22], [4.543, 1.307, 10.311], [9.007, 8.393, 6.076], [7.526, 10.358, 11.447], [3.984, 0.674, 7.825], [2.973, 6.073, 6.388], [8.116, 2.613, 7.201], [3.692, 1.853, 5.466], [2.188, 7.247, 10.249], [1.932, 4.613, 9.462], [9.042, 3.619, 8.049], [3.614, 4.779, 5.566], [7.008, 1.477, 5.265], [4.202, 5.716, 10.625], [8.846, 6.849, 5.524], [9.048, 2.518, 20.156], [7.868, 6.133, 13.477], [8.65, 8.45, 7.675], [5.913, 5.393, 8.782], [3.338, 0.782, 9.326], [8.45, 3.252, 12.334], [9.3, 3.838, 11.131], [5.444, 2.188, 11.364], [5.722, 5.206, 10.372], [1.803, 3.409, 13.754], [5.895, 3.653, 10.739], [7.038, 2.917, 6.035], [7.563, 9.677, 9.964], [1.665, 5.462, 7.14], [4.552, 2.432, 12.675], [0.301, 5.939, 23.728], [7.151, 4.196, 15.345], [7.817, 3.008, 16.752], [7.942, 7.68, 21.72], [5.221, 0.684, 21.915], [4.001, 0.551, 17.836], [7.986, 2.428, 23.674], [5.428, 7.516, 14.003], [0.296, 2.439, 23.733], [5.099, 5.768, 18.118], [2.569, 7.475, 19.591], [9.936, 6.193, 17.869], [7.825, 4.233, 19.654], [0.294, 9.441, 23.735], [6.694, 4.179, 23.301], [7.548, 7.679, 19.49], [9.296, 9.723, 20.105], [3.706, 2.165, 19.946], [8.84, 6.149, 16.107], [3.813, 9.286, 20.092], [7.942, 4.177, 21.716], [7.986, 9.425, 23.68], [5.221, 4.184, 21.911], [1.444, 7.69, 23.306], [10.471, 0.687, 21.917], [2.754, 0.37, 19.511], [2.692, 7.696, 21.719], [3.885, 3.982, 17.844], [2.758, 8.687, 15.651], [7.942, 0.676, 21.721], [5.221, 7.688, 21.913], [8.767, 0.864, 17.919], [6.891, 6.431, 15.458], [10.469, 7.689, 21.919], [4.106, 2.435, 22.2], [6.692, 7.68, 23.304], [9.407, 2.62, 15.578], [10.438, 9.97, 16.288], [1.442, 0.689, 23.309], [7.991, 5.924, 23.674], [9.357, 2.434, 22.203], [6.246, 1.716, 16.836], [5.545, 2.433, 23.728], [2.737, 9.441, 23.679], [6.472, 4.086, 18.041], [1.168, 1.128, 18.313], [5.041, 2.444, 18.349], [10.287, 9.854, 18.296], [3.775, 10.351, 15.951], [5.423, 10.016, 14.87], [3.395, 7.104, 17.654], [7.846, 0.79, 19.721], [2.692, 4.187, 21.715], [2.742, 5.939, 23.67], [2.739, 2.442, 23.677], [9.359, 5.933, 22.202], [1.1, 6.188, 19.159], [5.214, 5.653, 16.115], [6.59, 7.28, 17.532], [9.355, 9.436, 22.206], [6.69, 0.679, 23.306], [6.808, 9.558, 19.281], [5.548, 5.933, 23.725], [4.109, 5.936, 22.197], [6.486, 5.961, 19.725], [10.471, 4.184, 21.917], [3.87, 5.983, 19.977], [1.502, 9.177, 19.057], [1.446, 4.187, 23.304], [4.104, 9.437, 22.204], [5.544, 9.432, 23.732], [2.692, 0.693, 21.722], [6.495, 2.307, 19.737], [9.007, 5.993, 19.9], [6.66, 9.449, 12.515], [0.736, 8.933, 12.807], [10.025, 7.863, 14.717], [7.123, 9.819, 16.846], [2.804, 6.164, 15.018], [1.974, 3.963, 19.479], [2.648, 1.203, 15.253], [0.638, 1.449, 16.143], [2.175, 1.65, 12.03], [9.145, 8.046, 18.147], [0.152, 5.516, 13.624], [3.043, 7.604, 13.103], [8.951, 4.245, 14.121], [9.093, 4.208, 18.001], [4.012, 3.913, 14.755]]}, "structure_after_r2SCAN": {"cell_angstrom": [10.5, 10.5, 29.0], "elements": "O O Si O O Si O O O O Si Si O Si O O Si Si Si O Si O O O Si Si O O O O Si Si O O O O Si O O O O O Si O Si Si O Si O O O O Si O O O O O O O O Si O Si Si Si O O Si O O O O O Hf O O O O O O Hf Hf Hf Hf O Hf Hf O O O O O O O Hf O Hf O O O O O O Hf O Hf Hf O O Hf O Hf O O O O O Hf Hf Hf O O Hf O O O Hf O O O Hf Hf O O Hf O O O O Hf Hf O O O O O O Sr Sr O Sr O Ho Sr O O Sr Ho O Sr", "tags": "10011100110111100111001010010100011010000001010000110001011001111111010121122121211112211111222221211221122211222122111111112222111221221211222211111111111111111", "positions_angstrom": [[8.933, 7.772, 11.818], [4.109, 6.675, 7.394], [1.584, 4.051, 7.918], [0.35, 3.565, 11.513], [6.646, 6.236, 11.114], [2.571, 5.65, 10.437], [2.352, 7.379, 5.641], [8.678, 5.124, 7.535], [2.18, 5.332, 12.0], [8.863, 3.266, 9.611], [1.629, 8.667, 6.362], [8.099, 6.362, 11.833], [7.328, 8.309, 14.797], [1.751, 8.649, 9.573], [9.056, 10.293, 11.919], [1.655, 8.47, 7.988], [7.398, 9.168, 8.451], [6.086, 8.659, 13.788], [1.026, 4.448, 12.763], [9.091, 5.404, 10.994], [3.836, 0.393, 6.219], [2.869, 3.189, 7.45], [0.651, 6.803, 16.514], [0.127, 3.354, 7.753], [2.222, 6.953, 16.102], [7.943, 5.652, 6.171], [7.91, 9.407, 5.351], [0.299, 9.058, 10.206], [6.96, 10.434, 7.53], [2.959, 9.685, 9.909], [5.672, 6.67, 7.814], [6.789, 10.482, 5.91], [5.194, 10.15, 5.669], [2.065, 1.596, 9.668], [6.774, 1.239, 11.55], [5.534, 3.272, 6.576], [10.048, 8.985, 11.659], [0.074, 8.82, 5.874], [6.182, 8.06, 8.51], [6.534, 6.389, 6.483], [7.602, 4.289, 5.298], [2.514, 9.981, 5.968], [3.943, 3.288, 6.22], [4.586, 1.227, 10.271], [9.007, 8.393, 6.076], [7.474, 10.301, 11.447], [3.984, 0.674, 7.825], [2.973, 6.073, 6.388], [8.116, 2.613, 7.201], [3.692, 1.853, 5.466], [2.144, 7.214, 10.274], [1.911, 4.592, 9.453], [9.042, 3.619, 8.049], [3.614, 4.779, 5.566], [7.008, 1.477, 5.265], [4.169, 5.674, 10.614], [8.846, 6.849, 5.524], [8.676, 2.247, 19.946], [7.808, 5.989, 13.387], [8.65, 8.45, 7.675], [5.913, 5.393, 8.782], [3.341, 0.743, 9.327], [8.436, 3.223, 12.31], [9.264, 3.785, 11.084], [5.408, 2.136, 11.352], [5.687, 5.165, 10.357], [1.612, 3.308, 13.723], [5.854, 3.612, 10.743], [7.038, 2.917, 6.035], [7.59, 9.687, 9.95], [1.665, 5.462, 7.14], [4.451, 2.364, 12.624], [-0.092, 5.669, 23.525], [6.945, 3.997, 15.168], [7.494, 2.736, 16.547], [7.548, 7.41, 21.516], [4.828, 0.415, 21.711], [3.631, 0.324, 17.61], [7.593, 2.158, 23.47], [5.297, 7.258, 13.764], [-0.097, 2.169, 23.53], [4.798, 5.531, 17.931], [2.237, 7.231, 19.399], [9.635, 5.969, 17.71], [7.489, 3.981, 19.446], [-0.099, 9.172, 23.531], [6.301, 3.91, 23.098], [7.229, 7.447, 19.299], [8.9, 9.449, 19.903], [3.336, 1.914, 19.73], [8.637, 5.91, 15.915], [3.457, 9.037, 19.879], [7.549, 3.908, 21.512], [7.593, 9.155, 23.476], [4.828, 3.915, 21.708], [1.05, 7.42, 23.102], [10.078, 0.417, 21.714], [2.399, 0.106, 19.298], [2.298, 7.426, 21.515], [3.556, 3.754, 17.604], [2.51, 8.517, 15.561], [7.548, 0.407, 21.518], [4.828, 7.418, 21.71], [8.359, 0.595, 17.713], [6.674, 6.22, 15.292], [10.076, 7.42, 21.715], [3.713, 2.165, 21.997], [6.299, 7.41, 23.101], [9.151, 2.373, 15.454], [10.108, 9.721, 16.11], [1.048, 0.42, 23.105], [7.598, 5.654, 23.471], [8.964, 2.164, 21.999], [5.838, 1.49, 16.559], [5.152, 2.163, 23.525], [2.344, 9.171, 23.475], [6.136, 3.81, 17.85], [0.816, 0.87, 18.072], [4.679, 2.197, 18.13], [9.934, 9.629, 18.104], [3.504, 10.189, 15.705], [5.115, 9.734, 14.615], [3.126, 6.88, 17.497], [7.462, 0.527, 19.529], [2.299, 3.918, 21.512], [2.349, 5.67, 23.466], [2.346, 2.173, 23.474], [8.966, 5.664, 21.999], [0.782, 5.929, 18.978], [4.985, 5.461, 15.936], [6.328, 7.042, 17.36], [8.962, 9.167, 22.002], [6.297, 0.41, 23.102], [6.424, 9.296, 19.096], [5.155, 5.663, 23.522], [3.716, 5.666, 21.993], [6.158, 5.714, 19.534], [10.078, 3.914, 21.714], [3.518, 5.718, 19.789], [1.119, 8.933, 18.927], [1.053, 3.917, 23.1], [3.711, 9.167, 22.0], [5.151, 9.163, 23.528], [2.299, 0.424, 21.518], [6.114, 2.025, 19.522], [8.672, 5.739, 19.712], [6.572, 9.302, 12.394], [0.681, 8.865, 12.791], [9.801, 7.7, 14.563], [6.726, 9.571, 16.688], [2.574, 6.013, 14.876], [1.63, 3.704, 19.25], [2.306, 0.907, 14.912], [0.348, 1.155, 15.907], [2.098, 1.546, 12.04], [8.834, 7.804, 17.957], [0.019, 5.441, 13.497], [2.898, 7.511, 13.034], [8.883, 4.142, 14.136], [8.749, 3.975, 17.797], [3.843, 3.774, 14.642]]}, "notes_on_the_results": {"known_limit": "Where our DFT code holds a lanthanide's 4f shell in the core, it uses pslibrary's PAW files with an added f projector. That projector was set by agreement with VASP, so a repeat in VASP isn't wholly independent. "}, "run_times": ["melt and quench of 2 cells with the learned potential PET-MAD, 64 runs (161 atoms): 2,515 to 6,656 s each on 4 vCPUs (AMD EPYC, Intel Xeon).", "r²SCAN relaxation in our DFT code, 128 runs (161 atoms): 128 to 1,848 s each on 16 vCPUs (AMD EPYC, Intel Xeon).", "HSE06 single point in our DFT code, 4 runs (161 atoms): 502 to 836 s each on 16 vCPUs (AMD EPYC, Intel Xeon)."]}